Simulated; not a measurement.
{"formula": "GdSn2", "space_group": "Cmcm", "property": "magnetic ground state among collinear orders", "method": {"name": "r²SCAN", "program": "dft", "known_error": "On compounds whose moments are Gd's in our tests, it told rightly whether a magnet has a net moment or is an antiferromagnet in 74 of 88, and gave a net moment to 14 of the 68 antiferromagnets. Its competing phases and elements may have used one too. Put on one zero, their energies agreed within 0.13 meV per atom in nine of ten, but about one magnetic run in fifty ended in another state."}, "notes": ["The moments are spins alone, and a site's is that within a sphere whose radius is about 0.4 of its atom's shortest bond.", "The values with spin–orbit coupling rest on a further run, with no atom moved and the spins started along c. All the others leave it out.", "r²SCAN can choose the wrong magnetic order in a metal."], "caution": "Some of these results are doubtful; see the notes after them.", "structure": {"cell": {"a": 4.433, "b": 16.679, "c": 4.35}, "sites": [["Gd", "4c", 0, 0.1006, 0.25], ["Sn", "4c", 0, 0.4397, 0.25], ["Sn", "4c", 0, 0.7488, 0.25]], "relaxed_in": "r²SCAN", "starting_structure": "a calculated one from the Materials Project"}, "values": {"magnetic_order": "antiferromagnetic", "kind_of_order_is_decided_in_this_method": true, "net_moment_μB_per_formula_unit": 0.0, "site_moments_μB": {"Gd": [7.18, -7.18]}, "with_spin_orbit": {"sizes_of_spin_moments_μB": {"Gd": 7.14}}, "without_it_on_the_same_k_points": {"sizes_of_spin_moments_μB": {"Gd": 7.17}}, "list_of_orders": [{"order": "the ground state's order (spins opposed in half of the Gd–Gd pairs at 4.00 Å, all at 4.44 Å and half at 5.89 Å)", "energy_meV_per_magnetic_atom": -16.0}, {"order": "spins opposed in half of the Gd–Gd pairs at 4.00 Å, none at 4.44 Å and half at 5.89 Å", "energy_meV_per_magnetic_atom": -13.5}, {"order": "spins opposed in none of the Gd–Gd pairs at 4.00 Å, all at 4.44 Å and half at 5.89 Å", "energy_meV_per_magnetic_atom": -12.5}, {"order": "spins opposed in all of the Gd–Gd pairs at 4.00 Å, all at 4.44 Å and half at 5.89 Å", "energy_meV_per_magnetic_atom": -9.2}, {"order": "parallel spins", "energy_meV_per_magnetic_atom": 0}]}, "ground_state": {"method": "r²SCAN", "program": "dft", "energy_above_hull_meV_per_atom": 0}, "notes_on_the_results": {"notes": ["By their coarse meshes of k-points, the list's energies can be several meV off.", "Learned potentials relaxed some other structures of this formula and put them higher, and DFT didn't calculate them, so one may still be lower.", "Spins are opposed in half of the Gd–Gd pairs at 4.00 Å and in all at 4.35 Å. The spins form (111) layers 0.9 to 2.1 Å apart, two up and two down.", "This is the lowest state found from eight collinear starts. The list's distances and energies, per Gd, are from rougher runs with fewer k-points, on the structure relaxed from parallel spins. With the two compared states relaxed and with the full k-points, this state lies 15.2 meV per Gd below parallel spins. The list leaves out further states, from −8.3 up."]}}